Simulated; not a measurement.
{"formula": "Cs2AgBiCl6", "space_group": "Fm-3m", "property": "the gap in a hybrid made for molecules, with unscreened exchange at long range", "method": {"name": "a long-range corrected hybrid, starting from the crystal as relaxed in r²SCAN+rVV10", "program": "dft", "settings": {"hybrid": "CAM-B3LYP"}, "run_in": "CAM-B3LYP", "as_run": ["The DFT code calculated the crystal as relaxed in r²SCAN+rVV10, with no atom moved, in CAM-B3LYP, which has 19% exact exchange at short range and 65% at long range, with parameters fitted to molecules."], "in_general": "CAM-B3LYP (Yanai et al., 2004) and LC-ωPBE (Vydrov and Scuseria, 2006) lack a crystal's screening. Spin–orbit coupling and zero-point motion are left out. Allowing for those, in our tests CAM-B3LYP's gaps were 1 to 3 eV too wide in semiconductors and main-group oxides, and LC-ωPBE's 4 to 5, reaching 5 and 7 with partly filled d shells. CAM-B3LYP was within about 1 eV in alkali halides and alkaline-earth fluorides. The DFT code gives the levels and the moments. Our own scripts find the band edges, taking levels between the k-mesh's points from a like hybrid of shorter range.", "caveats": ["Spin–orbit coupling, which is left out, may narrow this gap. In our tests on 266 insulators with bismuth, pooled over methods from PBE and r²SCAN to hybrids and G₀W₀, it took 0.45 eV off the gap in the median, and up to 1.7."]}, "notes": ["The DFT code calculated the crystal as relaxed in r²SCAN+rVV10, with no atom moved, in CAM-B3LYP, which has 19% exact exchange at short range and 65% at long range, with parameters fitted to molecules."], "structure": {"cell": {"a": 10.719}, "sites": [["Cs", "8c", 0.25, 0.25, 0.25], ["Ag", "4a", 0, 0, 0], ["Bi", "4b", 0.5, 0.5, 0.5], ["Cl", "24e", 0.2486, 0, 0]], "relaxed_in": "r²SCAN+rVV10", "starting_structure": "a measured one from the Crystallography Open Database"}, "values": {"band_gap_by_CAM-B3LYP_in_eV": 5.44}, "notes_on_the_results": {"notes": ["Band gap (CAM-B3LYP): 5.44 eV, indirect, from X to L. The least direct gap is 6.55 eV, at a point near k = (0.78, 0.44, 0.22). Spin–orbit coupling, which is left out, may narrow this gap. In our tests on 266 insulators with bismuth, pooled over methods from PBE and r²SCAN to hybrids and G₀W₀, it took 0.45 eV off the gap in the median, and up to 1.7. r²SCAN+rVV10's own gap is 2.13 eV, and its least direct gap is 3.16 eV. Here k is in the reciprocal axes of the conventional cell."]}, "run_times": {"this_calculation": ["CAM-B3LYP single point (10 atoms, 3×3×3 k-mesh): 24 s on 16 vCPUs (AMD EPYC).", "The DFT code, double-range-separated hybrid single point with band energies (10 atoms, 3×3×3 k-mesh, bands at 4 k-points): 52 s on 16 vCPUs (Intel Xeon).", "Together these used 20 vCPU-minutes."]}}